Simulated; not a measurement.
{"formula": "Cs2NbI4Cl2", "space_group": "I4/mmm", "property": "electric field gradients and quadrupole couplings", "method": {"name": "r²SCAN+rVV10", "program": "dft", "known_error": "In our tests on 74 crystals, none a known magnet or with a U, 83 quadrupole couplings lay typically 10% from the measured ones, but small ones can be far off, and in four salts with nearly degenerate d orbitals Fe's Mössbauer splittings were mostly 1.6 to 3 times too large."}, "notes": ["The gradients are for atoms at rest. Vzz is the tensor's principal value of largest size. A coupling is the size of eQVzz/h, for the isotope's tabulated quadrupole moment Q (Stone, IAEA, INDC(NDS)-0833, 2021).", "Spin–orbit coupling is left out, which can move the gradients at and beside I. In our tests it moved some heavy elements' by next to nothing, and Bi's in Bi₂Se₃ by over half.", "The gradients are those of the magnetic state, whose order, uneven filling of the orbitals or slight distortion can give a site a gradient or an asymmetry that the structure's symmetry forbids. Where it makes a site's atoms differ, the largest is given. An NQR line leaves out the hyperfine field of that order, which would split it.", "The remaining notes are on the crystal's structure and ground state.", "Without a U, the gap in r²SCAN+rVV10 of a compound with moments on an open d shell can be several times too narrow.", "r²SCAN+rVV10 can choose the wrong magnetic order, or give one to a crystal that really has none."], "structure": {"cell": {"a": 8.246, "c": 10.326}, "sites": [["Cs", "4d", 0, 0.5, 0.25], ["Nb", "2a", 0, 0, 0], ["I", "8h", 0.2443, 0.2443, 0], ["Cl", "4e", 0, 0, 0.2289]], "relaxed_in": "r²SCAN+rVV10", "starting_structure": "a guess, made by putting other elements into another crystal's structure, and relaxing or resizing it with learned potentials"}, "values": {"sites": {"Cs": {"Vzz_1e21_V_per_m2": -1.91, "asymmetry": 0.0, "isotope": "133Cs", "quadrupole_coupling_size_MHz": 0.158, "highest_NQR_line_MHz": 0.034}, "Nb": {"Vzz_1e21_V_per_m2": 2.68, "asymmetry": 0.0, "isotope": "93Nb", "quadrupole_coupling_size_MHz": 20.7, "highest_NQR_line_MHz": 3.45}, "I": {"Vzz_1e21_V_per_m2": 29.5, "asymmetry": 0.22, "isotope": "127I", "quadrupole_coupling_size_MHz": 491, "highest_NQR_line_MHz": 146}, "Cl": {"Vzz_1e21_V_per_m2": 4.77, "asymmetry": 0.0, "Vzz_axis": "along c (towards a neighbouring Nb)", "isotope": "35Cl", "quadrupole_coupling_size_MHz": 9.41, "highest_NQR_line_MHz": 4.71}}}, "ground_state": {"method": "r²SCAN+rVV10", "program": "dft", "energy_above_hull_meV_per_atom": 1, "magnetic_order": "antiferromagnetic"}, "notes_on_the_results": {"notes": ["By Löwdin's projections, Cl's p orbital along the axis of Vzz holds 1.73 electrons, and the two across it 1.81 each on average. These counts move charge from anions to cations, so they compare only between sites with like neighbours, and to about 0.03 electron. In our tests an imbalance of under 0.2 electron followed the gradient poorly."]}, "run_times": {"this_property": ["r²SCAN+rVV10 single point with electric field gradients (18 atoms, 64 k-points, spin-polarised): 89 s on 16 vCPUs (Intel Xeon).", "r²SCAN+rVV10 single point (18 atoms, 64 k-points, spin-polarised): 2.3 min on 16 vCPUs (Intel Xeon).", "Together these used 60 vCPU-minutes."]}}